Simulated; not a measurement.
{"formula": "Zr3ZnO", "space_group": "Cmcm", "property": "surface energy and work function", "of": {"face": "(1 3 0)", "termination": "Zn, with Zr at 0.22 Å beneath it as cut"}, "method": {"name": "r²SCAN on a slab", "program": "dft", "known_error": "In our r²SCAN tests, work functions were 0.2 eV too low on average and up to 0.7 (37 faces of 16 crystals), and five elements' mean surface energies within 21% of measurement; compounds' are untested."}, "notes": ["The surface stress is rough: in our test on one face of a metal, it went from 0.8 to 1.9 N/m with the mesh and the thickness.", "The cut breaks 26.8 Zr–Zr (3.04 to 3.40 Å), 11.9 Zr–Zn (2.79 to 3.42 Å) and 6.0 Zr–O (2.28 Å) bonds per nm², for the two new faces together.", "The slab is bare and stoichiometric. A learned potential (PET-OMat) chose its cut and starting positions, from which r²SCAN relaxed it. A reconstruction may have been missed, and no other thickness was tried."], "values": {"surface_energy_J_per_m2": 1.63, "work_function_eV": 3.71, "tensile_surface_stress_averaged_over_directions_N_per_m": 2.0, "outer_atoms_move_out_from_slab_middle_A": {"Zn": 0.0}}, "structure": {"cell": {"a": 3.402, "b": 11.254, "c": 8.848}, "sites": [["Zr", "4c", 0, 0.0522, 0.25], ["Zr", "8f", 0, 0.3696, 0.0459], ["Zn", "4c", 0, 0.7483, 0.25], ["O", "4a", 0, 0, 0]], "relaxed_in": "r²SCAN", "starting_structure": "a calculated one from the Open Quantum Materials Database", "slab": {"atoms": 50, "thickness_A": 12.6, "surface_cell": {"a": 7.6, "b": 8.85, "gamma": 90.0}}}, "ground_state": {"method": "r²SCAN", "program": "dft", "energy_above_hull_meV_per_atom": 0, "magnetic_order": "none"}, "run_times": {"this_property": ["The learned potential PET-OMat, first guess at the structure, which DFT may not use (10 atoms): 9 s on 4 vCPUs (Intel Xeon).", "The learned potential PET-OMat, screening and relaxations of candidate slabs, 3 runs (at most 112 atoms): from 35 s (1 face) to 4.0 min (14 faces) on 16 vCPUs (AMD EPYC), summing to 5.6 min.", "r²SCAN relaxation in a fixed cell, 2 runs (cell with vacuum): 5 s (50 atoms, 25 k-points, 6 steps) and 5 s (20 atoms, 121 k-points, 5 steps) on one H100 GPU.", "r²SCAN relaxation in a fixed cell (60 atoms, 30 k-points, cell with vacuum, 7 steps): 1.9 min on 16 vCPUs (Intel Xeon 6975P-C).", "r²SCAN single point, 4 runs: from 81 s (10 atoms, 2,048 k-points) to 4.9 min (50 atoms, 56 k-points, cell with vacuum) on 4 vCPUs (Intel Xeon 6975P-C), summing to 10 min.", "r²SCAN single point (60 atoms, 56 k-points, cell with vacuum): 1.8 min on 16 vCPUs (AMD EPYC).", "r²SCAN single point (20 atoms, 672 k-points): 4 s on one H100 GPU.", "Together these used 3.2 vCPU-hours and 14 s of an H100.", "These runs were for 3 cuts of its faces together."]}}